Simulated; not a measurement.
{"step": "Ru(cymene)(tmm)* → Ru(CH2C(CH)CH2)(cymene)* + H*", "covered_by": "H*, 8 in the cell, or 5.0 a nm²", "abbreviations": {"tmm": "trimethylenemethane, C4H6", "cymene": "p-cymene, C10H14"}, "face": "Ru(0001)", "about": "Part of a network of reactions for the thermal atomic layer deposition of Ru on itself. The slab was cut from the crystal at rev-vdW-DF2's lattice (a = 2.711, c = 4.276 Å), and is 6.4 Å thick, with its lowest 50% of atoms held. In rev-vdW-DF2's tests of this slab with Cl, CO and an adatom, a finer k-mesh than the energies' moved an energy of adsorption by up to 0.01 eV (0.5%), a wider cell (where the site was the same) by 0.01 eV (0.6%), and more held layers by 0.07 eV (3.3%), where the percentages are of those energies' mean size.", "method": "Plane-wave PAW DFT in our DFT code. rev-vdW-DF2 made the structures and vibrations, from starts that learned potentials proposed, and r²SCAN+rVV10, optB88-vdW and RPBE are single points on those structures. optB88-vdW is close kin to rev-vdW-DF2, so their agreement shows little. RPBE has no dispersion, so it binds large fragments too weakly, to the slab and to each other. A star marks what is adsorbed. Energies are electronic, with no zero-point energy unless they say so. PET-MAD ran with D3 dispersion. The slab is Ru100, with its lowest 50 atoms held, in a cell of 1.59 nm² by 25 Å, with a dipole correction. Its k-mesh is 2×2 shifted for structures and 3×3 shifted for energies, which are extrapolated from a Gaussian smearing of 0.2 eV. Each energy had a search for lower electronic states. rev-vdW-DF2's also tested for a magnet, and the other methods have spin only where it found one. In a bond or a structure the slab's atoms are marked (s) and the layer's (l), and z is from the slab's highest atom under the layer alone. Atoms count as bonded within 1.22 times the sum of their covalent radii plus 0.1 Å, and hollows of different stacking aren't told apart. Wavenumbers are with the slab held still, so by the reduced mass the stretch of a bond to one of its atoms is too low, by up to about half where that atom is much the lighter. The layer is held still too, so the stretch of a heavy atom's bond to one of its light atoms can be several times too low. The layer's copies are spectators, and whatever the equation names is added to them. Every structure has that same count, which stay whole on the slab but are arranged anew, and its energy is taken against the layer alone, as its own search arranged it, which needn't be the lowest way. What is added can squeeze the spectators into the rest of a small cell, which can cost more than on a wide face at this coverage. Only a metal atom that is added, bare or in a complex, may bond to spectators, and not if one of its ligands is their like. Any other bond to one counts as another species, and so as another step. Whether such a layer would form, or last at a process's temperature, isn't tested here. Each reactant and product is at its lowest found, in a cell of its own with the whole layer. But Ru(cymene)(tmm)* was sought by landing the free molecule, so a lower form may lie behind a barrier. A path may pass through such a form, and the values still count from the given one.", "the_layer_alone_in_rev-vdW-DF2": {"copies_by_their_bonds": {"H to 3 Ru": 8}}, "search": "The learned potential PET-MAD began 18 scans and 40 guesses with the bonds half made, tried tops in 112 further arrangements of the spectators, and refined the lowest. DFT tried 3 of its lowest paths, and a lower one may exist. Moves between sites, of the spectators too, are taken to be faster than the step.", "known_errors": ["Against 15 barriers of small molecules on Ru, Rh, Ir and NiAl, derived from measurements (three are those of functionals that match molecular beams, one of them RPBE), the mean absolute error was 0.41 eV (46% of the mean size) in rev-vdW-DF2, 0.50 (55%) in r²SCAN+rVV10, 0.35 (39%) in optB88-vdW and 0.16 (18%) in RPBE. On average rev-vdW-DF2 put the 7 from the gas 0.56 eV (77%) too low, the 5 splittings on the surface 0.29 eV (31%) too low and the 3 recombinations 0.28 eV (22%) too high. In rev-vdW-DF2, 29 differences between them of over 0.2 eV (0.87 on average) were 58% off, and 86% had the right sign. So rev-vdW-DF2 missed our pass mark (0.2 eV and 25%, with differences under 50% off and 85% right in sign). RPBE met it. Trends between faces are barely tested. No measured case had a halogen, a precursor or a large ligand, or was on Mo or a silicide.", "In all 26 whole reactions that were checked against tabulated enthalpies (of metal halides, carbonyls and RuO₄), all four methods put the way from the gaseous precursor to the film too far uphill, by a mean 1.6 to 1.9 eV a molecule (47% to 57% of the mean size). Their spread doesn't show this error, and how it's shared among the steps is unknown.", "That check is of clean faces. Among spectators only two values were checked, water's binding among O on Ru and CO's barrier to burning among O on Rh (with 0.44 of a layer, against the measured 0.5), and the mean absolute error was 0.18 eV (20% of the mean size) in rev-vdW-DF2, 0.33 (37%) in r²SCAN+rVV10, 0.18 (21%) in optB88-vdW and 0.27 (30%) in RPBE. These are too few for a pass.", "A lower arrangement may exist. A fragment that is no step's reactant has seldom had such a start.", "Of 161 random states and tops on covered faces, a search twice as long from another seed found one lower by over 0.1 eV for 29 (18%), by 1.12 eV at most, and only a higher one for 25. It found one for 1 of the 2 that had none.", "In 14 random cases with no spin in the narrower cells, VASP's r²SCAN+rVV10 gave the saddles' heights over their two ends within 0.008 eV of this program's on average (1.0% of their mean size), and 0.04 eV at worst."], "outcome": "The top is a saddle that was converged on DFT's forces, with a negative curvature along its mode. DFT relaxations from its two sides gave the structures before and after it. Those could stop at 0.05 eV/Å, so either may be a shelf and no true minimum.", "top_above_the_reactants_eV": {"covered": {"rev-vdW-DF2": 0.65, "r²SCAN+rVV10": 0.78, "optB88-vdW": 0.61, "RPBE": 0.01, "range": "0.77 eV, 150% of their mean size (0.17 eV without RPBE)"}}, "top_above_the_free_molecule_eV": {"covered": {"rev-vdW-DF2": -0.98, "r²SCAN+rVV10": -1.32, "optB88-vdW": -1.0, "RPBE": 1.23, "range": "2.55 eV, 225% of their mean size (0.34 eV without RPBE)", "signs": "differ, but only by RPBE's"}}, "rates": {"about": "By transition-state theory, at kT/h over the highest in free energy of the top and the two sides, with no tunnelling, diffusion or count of equivalent paths. Where two fragments meet, a constant is per site, and is to be multiplied by both coverages. The adsorbate's atoms vibrate harmonically on a rigid slab, with imaginary modes and those under 50 cm⁻¹ raised to that, which understates the entropy of what is loosely bound. They leave out the layer's own vibrations and the entropy of its arrangements. The products apart have no energy here, so no rise to them is counted.", "°C": [200, 300, 400], "forward": {"rev-vdW-DF2_zero_point_change_to_the_top_eV": -0.15, "rev-vdW-DF2_prefactor_over_the_top_at_300_°C_per_s": "2.4e+13", "log10_rate_constant_per_s": {"rev-vdW-DF2": [8.0, 9.0, 9.7], "r²SCAN+rVV10": [6.6, 7.8, 8.7], "optB88-vdW": [8.5, 9.4, 10.0], "RPBE": [13.0, 13.1, 13.1], "range": [6.4, 5.3, 4.4], "range_without_RPBE": [1.9, 1.6, 1.3]}}, "from_the_gas": {"about": "Of an ideal gas that is trapped at every collision, and then either leaves or takes this step, on 15 sites a nm². It assumes a free way to where the path begins, which may be a ready hole in the layer, so the real chance may be orders of magnitude lower.", "collisions_per_site_and_s_at_10_Pa": [4700.0, 4300.0, 4000.0], "log10_chance_per_collision_if_the_way_in_is_free": {"rev-vdW-DF2": [0.0, 0.0, 0.0], "r²SCAN+rVV10": [0.0, 0.0, 0.0], "optB88-vdW": [0.0, 0.0, 0.0], "RPBE": [-18.5, -16.1, -14.4], "range": [18.5, 16.1, 14.4], "range_without_RPBE": [0.0, 0.0, 0.0]}}}, "in_rev-vdW-DF2": {"apart": {"Ru(cymene)(tmm)*": "C to 1 Ru (×3); H to 1 Ru", "H*": "H to 3 Ru"}, "along_the_path": {"before": {"eV_against_the_top_on_the_structures_mesh": -0.33, "parting_C6–H7_Å": 1.15, "bonded": "C to 1 Ru (×2); H to 1 Ru (×2)"}, "top": {"eV_against_the_top_on_the_structures_mesh": 0.0, "parting_C6–H7_Å": 1.58, "bonded": "C to 1 Ru (×2); H to 1 Ru"}, "after": {"eV_against_the_top_on_the_structures_mesh": -0.92, "parting_C6–H7_Å": 2.98, "bonded": "H to 1 Ru; C to 1 Ru; C to 3 Ru; H to 3 Ru"}}, "at_the_top": {"bonds_to_the_slab_Å": {"C2–Ru(s)": [2.25], "C6–Ru(s)": [2.1], "H7–Ru(s)": [1.79]}, "own_bonds_Å": {"Ru1–C2": 2.32, "C2–H4": 1.16, "Ru1–C5": 2.06, "C2–C5": 1.45, "Ru1–C6": 2.4, "C5–C6": 1.43, "Ru1–C9": 2.18, "C5–C9": 1.43, "Ru1–C16": 2.24, "C12–C16": 1.5, "Ru1–C17": 2.26, "C16–C17": 1.43, "Ru1–C19": 2.26, "C17–C19": 1.41, "Ru1–C21": 2.29, "C19–C21": 1.43, "C21–C22": 1.52, "C22–C24": 1.53, "C22–C28": 1.53, "Ru1–C32": 2.2, "C21–C32": 1.42, "Ru1–C34": 2.21, "C16–C34": 1.42, "C32–C34": 1.43}, "bader_charge_e": -0.01, "bader_charges_e": {"Ru1": 0.66, "C2": -0.29, "C5": -0.07, "C6": -0.29, "C9": -0.13, "C12": 0.03, "C16": -0.05, "C17": -0.1, "C19": -0.09, "C21": -0.06, "C22": 0.08, "C24": 0.02, "C28": 0.03, "C32": -0.09, "C34": -0.08}, "work_function_eV": {"the_layer_alone": 5.3, "with_it": 3.82}, "wavenumbers_cm-1": "963i 17 30 31 47 55 69 109 113 127 154 179 187 207 223 252 259 276 288 296 313 329 341 367 391 396 418 430 448 462 500 541 603 611 632 649 678 711 754 792 795 800 814 843 880 892 902 911 915 941 944 948 969 988 991 1013 1043 1069 1101 1111 1122 1138 1190 1200 1223 1234 1260 1284 1301 1344 1348 1354 1358 1366 1371 1375 1422 1428 1429 1437 1440 1447 1454 1455 1472 1510 2271 2894 2927 2932 2936 2985 2992 3002 3007 3011 3014 3021 3029 3034 3051 3076 3081 3098 3115", "to_the_nearest_spectators_Å": ["H29–H(l) 2.54", "H13–H(l) 2.79", "H20–H(l) 2.93"], "structure_Å": "Ru1 0.00 0.00 3.57; C2 0.53 1.83 2.24; H3 0.26 2.74 2.77; H4 -0.34 1.28 1.70; C5 1.60 1.00 2.75; C6 1.87 -0.24 2.09; H7 0.72 -0.95 1.27; H8 2.51 -0.96 2.62; C9 1.81 1.06 4.16; H10 2.58 0.43 4.61; H11 1.62 2.01 4.67; C12 -2.93 1.59 4.17; H13 -3.07 1.83 3.10; H14 -2.51 2.46 4.68; H15 -3.94 1.40 4.59; C16 -2.07 0.37 4.35; C17 -2.14 -0.70 3.40; H18 -2.80 -0.61 2.53; C19 -1.31 -1.84 3.52; H20 -1.36 -2.59 2.73; C21 -0.41 -1.99 4.62; C22 0.41 -3.26 4.84; H23 0.29 -3.49 5.91; C24 -0.11 -4.45 4.04; H25 -1.18 -4.64 4.22; H26 0.04 -4.31 2.96; H27 0.45 -5.36 4.32; C28 1.91 -3.04 4.57; H29 2.09 -2.90 3.50; H30 2.30 -2.17 5.11; H31 2.48 -3.93 4.89; C32 -0.33 -0.92 5.54; H33 0.39 -0.97 6.35; C34 -1.16 0.24 5.43; H35 -1.06 1.06 6.14; Ru(s) 0.48 1.97 -0.01; Ru(s) 1.84 -0.39 -0.01; H(l) 1.81 -3.52 1.05; H(l) -2.21 3.51 1.05; H(l) -3.59 -3.52 1.06"}}, "notes": ["The clean face's top is no saddle.", "Where a top lies below the reactants or the products, the barrier is only the rise to the higher of those.", "In RPBE the reactant lies above the free molecule at this structure, so barriers and rates from that state mean little there."], "doubts": ["The barrier to getting through the layer from the gas has no estimate here, and may be what limits this step."], "run_times": ["a search for a fragment's layers with the learned potential PET-MAD (138 atoms): 2,236 s on 16 vCPUs (AMD EPYC).", "anneals by molecular dynamics, and relaxations with a learned potential, and not DFT (108 atoms): 97 s on one shared H100.", "relaxations with a learned potential, and not DFT (108 atoms): 1 s on one shared H100.", "rev-vdW-DF2 relaxation of a slab in our DFT code, 5 runs (108 atoms): 61 to 118 s each on 16 vCPUs (AMD EPYC).", "rev-vdW-DF2 single point on a slab in our DFT code, with a search for lower electronic states, 4 runs (108 to 143 atoms): 51 to 2,996 s each on 16 vCPUs (AMD EPYC, Intel Xeon).", "a search for a fragment's poses with the learned potential PET-MAD (135 atoms): 1,266 s on 16 vCPUs (AMD EPYC).", "a search for a step's saddles with the learned potential PET-MAD, 2 runs (135 to 143 atoms): 4,068 to 4,513 s each on 16 vCPUs (AMD EPYC).", "a search for a fragment's poses among spectators with the learned potential PET-MAD (143 atoms): 504 s on 16 vCPUs (AMD EPYC).", "rev-vdW-DF2 search for a saddle and its ends in our DFT code, with the learned potential PET-MAD choosing the steps (143 atoms): 2,073 s on 16 vCPUs (Intel Xeon).", "r²SCAN+rVV10 single point on a slab in our DFT code, with a search for lower electronic states, 2 runs (108 to 143 atoms): 296 to 353 s each on 16 vCPUs (AMD EPYC).", "optB88-vdW single point on a slab in our DFT code, with a search for lower electronic states, 2 runs (108 to 143 atoms): 98 to 121 s each on 16 vCPUs (AMD EPYC, Intel Xeon).", "RPBE single point on a slab in our DFT code, with a search for lower electronic states, 2 runs (108 to 143 atoms): 99 to 291 s each on 16 vCPUs (AMD EPYC, Intel Xeon).", "rev-vdW-DF2 force constants of an adsorbate by finite differences in our DFT code, 6 runs (143 atoms): 1,099 to 3,078 s each on 16 vCPUs (AMD EPYC, Intel Xeon)."]}